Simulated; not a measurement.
{"formula": "Hf2(PO4)2(SO4)", "space_group": "Cc", "property": "Raman spectrum", "method": {"name": "harmonic modes at Γ, from force constants, Born charges and Raman tensors by perturbation theory in r²SCAN, with Placzek's formula for a powder's areas at 532 nm and 300 K, off resonance", "program": "The DFT code, with our own scripts for the modes, their symmetries and their areas", "known_error": "In our tests on 40 insulators, half of 110 measured Raman lines were met within 1.4%, and nine in ten within 7%; the line of largest area was the one that is measured strongest in 8 of 10 crystals (whose spectra we took from memory), and no efficiency was set against a measured one."}, "notes": ["Strongest means of largest area. Widths aren't calculated, and a narrow line may stand taller.", "Only a few kinds of bond are examined in naming a mode's motion, so it may also stretch others.", "Stability away from Γ wasn't calculated.", "The values leave out spin–orbit coupling.", "The remaining notes are on the crystal's structure and ground state.", "The gap in r²SCAN is typically 20 to 30% too narrow, by our tests."], "caution": "Some of these results are doubtful; see the notes after them.", "structure": {"cell": {"a": 15.363, "b": 8.843, "c": 9.178, "beta": 124.27}, "sites": [["Hf", "4a", 0, 0.2397, 0], ["Hf", "4a", 0.2163, 0.2516, 0.6455], ["P", "4a", 0.1081, 0.0335, 0.8229], ["P", "4a", 0.2479, 0.3921, 0.3245], ["S", "4a", 0.4642, 0.1054, 0.8215], ["O", "4a", 0.0383, 0.1346, 0.8528], ["O", "4a", 0.0341, 0.0641, 0.1603], ["O", "4a", 0.0578, 0.3263, 0.4772], ["O", "4a", 0.1481, 0.3238, 0.1642], ["O", "4a", 0.1771, 0.0674, 0.483], ["O", "4a", 0.1761, 0.1324, 0.7888], ["O", "4a", 0.2485, 0.3671, 0.49], ["O", "4a", 0.2497, 0.4378, 0.7953], ["O", "4a", 0.3451, 0.3168, 0.3492], ["O", "4a", 0.3718, 0.1765, 0.804], ["O", "4a", 0.4614, 0.0576, 0.3474], ["O", "4a", 0.4623, 0.1299, 0.6622]], "relaxed_in": "r²SCAN", "starting_structure": "a calculated one from the Materials Project"}, "values": {"lines_allowed_by_symmetry": 99, "strongest_line_cm-1": 1117, "strongest_line_percent_of_area": 7, "strongest_line_efficiency_1e-9_per_cm_per_sr": 17, "total_efficiency_1e-9_per_cm_per_sr": 240, "lines": [{"frequency_cm-1": 40, "symmetry": "A″", "area_percent_of_strongest": null, "kinetic_energy_and_motion": "O 96%"}, {"frequency_cm-1": 42, "symmetry": "A′", "area_percent_of_strongest": null, "kinetic_energy_and_motion": "O 82%, Hf 15%"}, {"frequency_cm-1": 49, "symmetry": "A″", "area_percent_of_strongest": null, "kinetic_energy_and_motion": "O 83%, Hf 15%"}, {"frequency_cm-1": 89, "symmetry": "A′", "area_percent_of_strongest": 30, "kinetic_energy_and_motion": "Hf 51%, O 45%"}, {"frequency_cm-1": 90, "symmetry": "A″", "area_percent_of_strongest": "<1", "kinetic_energy_and_motion": "O 86%"}, {"frequency_cm-1": 97, "symmetry": "A′", "area_percent_of_strongest": 14, "kinetic_energy_and_motion": "O 62%, Hf 33%"}, {"frequency_cm-1": 103, "symmetry": "A′", "area_percent_of_strongest": 3, "kinetic_energy_and_motion": "O 46%, Hf 45%"}, {"frequency_cm-1": 105, "symmetry": "A″", "area_percent_of_strongest": "<1", "kinetic_energy_and_motion": "Hf 49%, O 40%"}, {"frequency_cm-1": 110, "symmetry": "A′", "area_percent_of_strongest": 2, "kinetic_energy_and_motion": "O 61%, Hf 31%"}, {"frequency_cm-1": 112, "symmetry": "A″", "area_percent_of_strongest": 1, "kinetic_energy_and_motion": "O 59%, Hf 32%"}, {"frequency_cm-1": 114, "symmetry": "A″", "area_percent_of_strongest": 3, "kinetic_energy_and_motion": "Hf 52%, O 32%"}, {"frequency_cm-1": 127, "symmetry": "A′", "area_percent_of_strongest": 2, "kinetic_energy_and_motion": "O 62%, S 23%; shifts SO₄ groups"}, {"frequency_cm-1": 128, "symmetry": "A″", "area_percent_of_strongest": 1, "kinetic_energy_and_motion": "O 47%, Hf 34%"}, {"frequency_cm-1": 131, "symmetry": "A′", "area_percent_of_strongest": 11, "kinetic_energy_and_motion": "O 55%, Hf 32%"}, {"frequency_cm-1": 134, "symmetry": "A′", "area_percent_of_strongest": 25, "kinetic_energy_and_motion": "O 75%, Hf 16%"}, {"frequency_cm-1": 135, "symmetry": "A″", "area_percent_of_strongest": 5, "kinetic_energy_and_motion": "Hf 54%, O 33%"}, {"frequency_cm-1": 135, "symmetry": "A′", "area_percent_of_strongest": 10, "kinetic_energy_and_motion": "O 67%, Hf 25%"}, {"frequency_cm-1": 142, "symmetry": "A″", "area_percent_of_strongest": 2, "kinetic_energy_and_motion": "O 62%, Hf 30%"}, {"frequency_cm-1": 148, "symmetry": "A′", "area_percent_of_strongest": 1, "kinetic_energy_and_motion": "O 66%, P 23%; shifts PO₄ groups"}, {"frequency_cm-1": 167, "symmetry": "A′", "area_percent_of_strongest": 10, "kinetic_energy_and_motion": "O 80%"}, {"frequency_cm-1": 168, "symmetry": "A″", "area_percent_of_strongest": 8, "kinetic_energy_and_motion": "O 72%, Hf 16%"}, {"frequency_cm-1": 177, "symmetry": "A″", "area_percent_of_strongest": "<1", "kinetic_energy_and_motion": "O 66%, Hf 28%"}, {"frequency_cm-1": 182, "symmetry": "A″", "area_percent_of_strongest": "<1", "kinetic_energy_and_motion": "O 89%"}, {"frequency_cm-1": 188, "symmetry": "A′", "area_percent_of_strongest": 5, "kinetic_energy_and_motion": "O 82%"}, {"frequency_cm-1": 199, "symmetry": "A″", "area_percent_of_strongest": "<1", "kinetic_energy_and_motion": "O 73%, Hf 19%"}, {"frequency_cm-1": 209, "symmetry": "A″", "area_percent_of_strongest": 3, "kinetic_energy_and_motion": "O 55%, Hf 38%"}, {"frequency_cm-1": 209, "symmetry": "A′", "area_percent_of_strongest": 5, "kinetic_energy_and_motion": "O 66%, Hf 27%"}, {"frequency_cm-1": 210, "symmetry": "A′", "area_percent_of_strongest": 7, "kinetic_energy_and_motion": "O 76%, Hf 19%"}, {"frequency_cm-1": 213, "symmetry": "A″", "area_percent_of_strongest": 5, "kinetic_energy_and_motion": "O 52%, Hf 46%"}, {"frequency_cm-1": 217, "symmetry": "A′", "area_percent_of_strongest": 27, "kinetic_energy_and_motion": "O 55%, Hf 40%"}, {"frequency_cm-1": 221, "symmetry": "A′", "area_percent_of_strongest": 9, "kinetic_energy_and_motion": "O 71%, Hf 23%"}, {"frequency_cm-1": 223, "symmetry": "A″", "area_percent_of_strongest": 11, "kinetic_energy_and_motion": "O 84%; turns PO₄ groups"}, {"frequency_cm-1": 224, "symmetry": "A″", "area_percent_of_strongest": 35, "kinetic_energy_and_motion": "Hf 52%, O 46%"}, {"frequency_cm-1": 240, "symmetry": "A″", "area_percent_of_strongest": 14, "kinetic_energy_and_motion": "O 79%; shifts SO₄ groups"}, {"frequency_cm-1": 242, "symmetry": "A′", "area_percent_of_strongest": 18, "kinetic_energy_and_motion": "O 82%"}, {"frequency_cm-1": 273, "symmetry": "A″", "area_percent_of_strongest": 6, "kinetic_energy_and_motion": "O 82%; shifts SO₄ groups"}, {"frequency_cm-1": 275, "symmetry": "A′", "area_percent_of_strongest": 5, "kinetic_energy_and_motion": "O 79%"}, {"frequency_cm-1": 280, "symmetry": "A′", "area_percent_of_strongest": 14, "kinetic_energy_and_motion": "O 82%"}, {"frequency_cm-1": 297, "symmetry": "A″", "area_percent_of_strongest": 7, "kinetic_energy_and_motion": "O 79%"}, {"frequency_cm-1": 297, "symmetry": "A′", "area_percent_of_strongest": 14, "kinetic_energy_and_motion": "O 78%"}, {"frequency_cm-1": 303, "symmetry": "A″", "area_percent_of_strongest": 9, "kinetic_energy_and_motion": "O 84%; shifts PO₄ groups"}, {"frequency_cm-1": 318, "symmetry": "A′", "area_percent_of_strongest": 12, "kinetic_energy_and_motion": "O 84%"}, {"frequency_cm-1": 322, "symmetry": "A′", "area_percent_of_strongest": 14, "kinetic_energy_and_motion": "O 85%"}, {"frequency_cm-1": 328, "symmetry": "A″", "area_percent_of_strongest": 12, "kinetic_energy_and_motion": "O 82%"}, {"frequency_cm-1": 362, "symmetry": "A″", "area_percent_of_strongest": 5, "kinetic_energy_and_motion": "O 85%; shifts PO₄ groups"}, {"frequency_cm-1": 381, "symmetry": "A″", "area_percent_of_strongest": 1, "kinetic_energy_and_motion": "O 98%; bends PO₄ groups"}, {"frequency_cm-1": 392, "symmetry": "A′", "area_percent_of_strongest": 2, "kinetic_energy_and_motion": "O 99%; bends PO₄ groups"}, {"frequency_cm-1": 406, "symmetry": "A″", "area_percent_of_strongest": 10, "kinetic_energy_and_motion": "O 98%; bends PO₄ groups"}, {"frequency_cm-1": 407, "symmetry": "A′", "area_percent_of_strongest": 36, "kinetic_energy_and_motion": "O 98%; bends PO₄ groups"}, {"frequency_cm-1": 412, "symmetry": "A′", "area_percent_of_strongest": 19, "kinetic_energy_and_motion": "O 98%; bends PO₄ groups"}, {"frequency_cm-1": 420, "symmetry": "A″", "area_percent_of_strongest": "<1", "kinetic_energy_and_motion": "O 97%; bends PO₄ groups"}, {"frequency_cm-1": 423, "symmetry": "A′", "area_percent_of_strongest": 17, "kinetic_energy_and_motion": "O 98%; bends PO₄ groups"}, {"frequency_cm-1": 425, "symmetry": "A″", "area_percent_of_strongest": "<1", "kinetic_energy_and_motion": "O 97%; bends PO₄ groups"}, {"frequency_cm-1": 439, "symmetry": "A′", "area_percent_of_strongest": 5, "kinetic_energy_and_motion": "O 99%; bends SO₄ groups"}, {"frequency_cm-1": 439, "symmetry": "A″", "area_percent_of_strongest": 5, "kinetic_energy_and_motion": "O 98%; bends SO₄ groups"}, {"frequency_cm-1": 447, "symmetry": "A′", "area_percent_of_strongest": 10, "kinetic_energy_and_motion": "O 99%; bends SO₄ groups"}, {"frequency_cm-1": 451, "symmetry": "A″", "area_percent_of_strongest": 9, "kinetic_energy_and_motion": "O 99%; bends SO₄ groups"}, {"frequency_cm-1": 554, "symmetry": "A′", "area_percent_of_strongest": "<1", "kinetic_energy_and_motion": "O 51%, P 47%; bends PO₄ groups"}, {"frequency_cm-1": 569, "symmetry": "A′", "area_percent_of_strongest": "<1", "kinetic_energy_and_motion": "O 53%, P 44%; bends PO₄ groups"}, {"frequency_cm-1": 570, "symmetry": "A″", "area_percent_of_strongest": "<1", "kinetic_energy_and_motion": "O 53%, P 43%; bends PO₄ groups"}, {"frequency_cm-1": 572, "symmetry": "A″", "area_percent_of_strongest": "<1", "kinetic_energy_and_motion": "O 55%, P 42%; bends PO₄ groups"}, {"frequency_cm-1": 576, "symmetry": "A′", "area_percent_of_strongest": 1, "kinetic_energy_and_motion": "O 57%, P 34%; bends PO₄ groups"}, {"frequency_cm-1": 577, "symmetry": "A″", "area_percent_of_strongest": "<1", "kinetic_energy_and_motion": "O 59%, P 37%; bends PO₄ groups"}, {"frequency_cm-1": 585, "symmetry": "A′", "area_percent_of_strongest": 5, "kinetic_energy_and_motion": "O 57%, P 35%; bends PO₄ groups"}, {"frequency_cm-1": 588, "symmetry": "A″", "area_percent_of_strongest": "<1", "kinetic_energy_and_motion": "O 53%, P 43%; bends PO₄ groups"}, {"frequency_cm-1": 599, "symmetry": "A″", "area_percent_of_strongest": "<1", "kinetic_energy_and_motion": "O 67%, S 27%; bends SO₄ groups"}, {"frequency_cm-1": 601, "symmetry": "A′", "area_percent_of_strongest": 8, "kinetic_energy_and_motion": "O 68%, S 22%; bends SO₄ groups"}, {"frequency_cm-1": 610, "symmetry": "A″", "area_percent_of_strongest": 3, "kinetic_energy_and_motion": "O 66%, S 31%; bends SO₄ groups"}, {"frequency_cm-1": 611, "symmetry": "A′", "area_percent_of_strongest": 9, "kinetic_energy_and_motion": "O 68%, S 28%; bends SO₄ groups"}, {"frequency_cm-1": 629, "symmetry": "A′", "area_percent_of_strongest": 5, "kinetic_energy_and_motion": "O 60%, P 39%; bends PO₄ groups"}, {"frequency_cm-1": 635, "symmetry": "A″", "area_percent_of_strongest": 4, "kinetic_energy_and_motion": "O 63%, P 34%; bends PO₄ groups"}, {"frequency_cm-1": 645, "symmetry": "A′", "area_percent_of_strongest": 4, "kinetic_energy_and_motion": "O 65%, P 30%; bends PO₄ groups"}, {"frequency_cm-1": 647, "symmetry": "A″", "area_percent_of_strongest": "<1", "kinetic_energy_and_motion": "O 67%, P 29%; bends PO₄ groups"}, {"frequency_cm-1": 663, "symmetry": "A′", "area_percent_of_strongest": 14, "kinetic_energy_and_motion": "O 70%, S 27%; bends SO₄ groups"}, {"frequency_cm-1": 669, "symmetry": "A″", "area_percent_of_strongest": 5, "kinetic_energy_and_motion": "O 72%, S 26%; bends SO₄ groups"}, {"frequency_cm-1": 1014, "symmetry": "A′", "area_percent_of_strongest": 26, "kinetic_energy_and_motion": "O 66%, P 34%; stretches P–O antisymmetrically"}, {"frequency_cm-1": 1024, "symmetry": "A″", "area_percent_of_strongest": 69, "kinetic_energy_and_motion": "O 64%, P 36%; stretches P–O antisymmetrically"}, {"frequency_cm-1": 1025, "symmetry": "A″", "area_percent_of_strongest": 27, "kinetic_energy_and_motion": "O 64%, P 35%; stretches P–O antisymmetrically"}, {"frequency_cm-1": 1025, "symmetry": "A′", "area_percent_of_strongest": 20, "kinetic_energy_and_motion": "O 62%, P 38%; stretches P–O antisymmetrically"}, {"frequency_cm-1": 1027, "symmetry": "A′", "area_percent_of_strongest": 42, "kinetic_energy_and_motion": "O 62%, P 38%; stretches P–O antisymmetrically"}, {"frequency_cm-1": 1032, "symmetry": "A′", "area_percent_of_strongest": 36, "kinetic_energy_and_motion": "O 64%, P 36%; stretches P–O antisymmetrically"}, {"frequency_cm-1": 1034, "symmetry": "A″", "area_percent_of_strongest": 46, "kinetic_energy_and_motion": "O 62%, P 38%; stretches P–O antisymmetrically"}, {"frequency_cm-1": 1037, "symmetry": "A″", "area_percent_of_strongest": 85, "kinetic_energy_and_motion": "O 65%, P 35%; stretches P–O antisymmetrically"}, {"frequency_cm-1": 1055, "symmetry": "A′", "area_percent_of_strongest": 57, "kinetic_energy_and_motion": "O 63%, P 37%; stretches P–O antisymmetrically"}, {"frequency_cm-1": 1077, "symmetry": "A″", "area_percent_of_strongest": 45, "kinetic_energy_and_motion": "O 80%; stretches P–O"}, {"frequency_cm-1": 1079, "symmetry": "A″", "area_percent_of_strongest": 39, "kinetic_energy_and_motion": "O 81%; stretches P–O"}, {"frequency_cm-1": 1081, "symmetry": "A′", "area_percent_of_strongest": 17, "kinetic_energy_and_motion": "O 91%; stretches P–O"}, {"frequency_cm-1": 1089, "symmetry": "A″", "area_percent_of_strongest": 11, "kinetic_energy_and_motion": "O 99%; stretches P–O symmetrically"}, {"frequency_cm-1": 1090, "symmetry": "A′", "area_percent_of_strongest": 55, "kinetic_energy_and_motion": "O 69%, S 22%; stretches Hf–O"}, {"frequency_cm-1": 1093, "symmetry": "A′", "area_percent_of_strongest": 46, "kinetic_energy_and_motion": "O 95%; stretches Hf–O"}, {"frequency_cm-1": 1098, "symmetry": "A″", "area_percent_of_strongest": 14, "kinetic_energy_and_motion": "O 90%; stretches S–O"}, {"frequency_cm-1": 1101, "symmetry": "A″", "area_percent_of_strongest": 18, "kinetic_energy_and_motion": "O 69%, S 16%, P 15%; stretches Hf–O"}, {"frequency_cm-1": 1114, "symmetry": "A′", "area_percent_of_strongest": 52, "kinetic_energy_and_motion": "O 70%, S 26%; stretches S–O"}, {"frequency_cm-1": 1117, "symmetry": "A′", "area_percent_of_strongest": 100, "kinetic_energy_and_motion": "O 93%; stretches P–O"}, {"frequency_cm-1": 1147, "symmetry": "A″", "area_percent_of_strongest": 36, "kinetic_energy_and_motion": "O 60%, S 38%; stretches S–O antisymmetrically"}, {"frequency_cm-1": 1148, "symmetry": "A′", "area_percent_of_strongest": 37, "kinetic_energy_and_motion": "O 58%, S 41%; stretches S–O antisymmetrically"}, {"frequency_cm-1": 1246, "symmetry": "A′", "area_percent_of_strongest": 6, "kinetic_energy_and_motion": "O 67%, S 20%; stretches Hf–O"}, {"frequency_cm-1": 1261, "symmetry": "A″", "area_percent_of_strongest": 3, "kinetic_energy_and_motion": "O 65%, P 19%, S 16%; stretches P–O antisymmetrically"}, {"frequency_cm-1": 1270, "symmetry": "A″", "area_percent_of_strongest": 2, "kinetic_energy_and_motion": "O 64%, S 22%; stretches S–O antisymmetrically"}], "optical_modes_by_where_symmetry_allows_them": {"Raman and infrared": "49A′ + 50A″"}, "mean_electronic_permittivity": 2.69}, "ground_state": {"method": "r²SCAN", "program": "dft", "energy_above_hull_meV_per_atom": 0, "magnetic_order": "none"}, "notes_on_the_results": {"notes": ["Its lines under 50 cm⁻¹ aren't counted among the strongest, in the shares or in the efficiencies. They lie close to the laser's own line, and their areas go nearly as the inverse square of an unsure frequency. As calculated, and in percent of the strongest line above 50 cm⁻¹, those areas are under 1 at 40, 7 at 42 and 6 at 49 cm⁻¹.", "The line at 1037 cm⁻¹ is 85% as strong as the strongest, so a small error could make them change places.", "In the vibration at 1117 cm⁻¹, with the largest move of an atom taken as 0.1 Å, the first-order changes of length include −0.02 to +0.10 Å for S–O (1.46 to 1.48 Å long), +0.02 to +0.11 Å for P–O (1.52 to 1.53 Å long) and −0.10 to −0.02 Å for Hf–O (1.98 to 2.20 Å long, and changing most at 2.03).", "For the three strongest lines above 50 cm⁻¹, the sites with at least 15% of the kinetic energy are: O6 (16%) in the A′ line at 1117 cm⁻¹; P1 (25%), O5 (22%) and O2 (17%) in the A″ line at 1037 cm⁻¹; O9 (36%), P2 (25%) and O1 (16%) in the A″ line at 1024 cm⁻¹. An element's sites are numbered in the structure's order.", "Polar modes are given at their transverse frequencies, with only the Raman area that is scattered within about 15 cm⁻¹ of those. Their longitudinal and oblique waves scatter at other frequencies, up to 1278 cm⁻¹, and are left out of the lines, the total and the shares."]}, "run_times": {"this_property": ["r²SCAN DFPT Γ-point phonons, permittivity and Born charges with their ground state (34 atoms, 3×3×3 k-mesh, further k-points of its own for the field's response): 3.8 min on 16 vCPUs (Intel Xeon).", "r²SCAN DFPT Raman tensors and χ⁽²⁾ with their ground state (34 atoms, 2×2×2 k-mesh, further k-points of its own for the field's response): 2.4 min on 16 vCPUs (Intel Xeon).", "Together these used 98 vCPU-minutes."]}}